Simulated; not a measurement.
{"material": "amorphous Ti₀.₇Ta₀.₃O₁.₅₆N₀.₃₉ on GaSb", "family": "amorphous insulators on silicon, germanium and other cubic channels", "design": {"channel": "GaSb", "host": "Ti", "guest": "Ta", "share": 0.3, "nitrogen": 0.2}, "what": "one periodic stack of amorphous Ti₀.₇Ta₀.₃O₁.₅₆N₀.₃₉ and GaSb(001), with two interfaces", "formula": "Ga48Ta16Ti37N22O93Sb40", "method": "A stack is periodic, with two abrupt interfaces on GaSb(001), and has no native oxide, interlayer, hydrogen or fixed charge. Both of the channel's faces end in Ga. The insulator has just enough extra anions to take the electrons of the faces' cut bonds. The insulator was melted and quenched between the faces by the learned potential PET-MAD, with every mass set to 25 u, under restraints that keep the channel whole, its back bonds free of anions, the anions apart and the film unpolarised. Then r²SCAN relaxed it for up to about eight steps at one k-point, with the channel's inner planes held, and lined up the two sides by the potentials at their atoms. The insulator's edges are medians over 6 cells of the glass alone, which PET-MAD quenched and r²SCAN relaxed. They are from PBE0 with 1/ε∞ of exact exchange, in one snapshot of PET-MAD's zero-point and 300 K vibrations. The channel's edges are HSE06's at r²SCAN's lattice, with the valence edge raised as spin–orbit coupling raises r²SCAN's. The code is our DFT code, but for the channel's lattice and spin–orbit shift and the glass's ε∞, which are VASP's.", "check_against_measurements": {"summary": "This method failed its check, against internal photoemission from one group on 12 channels and photoemission from seven groups on silicon. Between channels, a change in the insulator's conduction edge over the channel's valence edge was 0.68 eV off (root mean square), where 0.5 was allowed and predicting no change gives 0.70. A change of insulator was 0.69 eV off for electrons, against 0.64, and 0.87 for holes, against 0.92. Without silica, both were about twice as far off as predicting no change. Against internal photoemission, the conduction edges of insulators other than silica lay 0.5 eV too low on silicon, on average, and 0.5 eV too high on germanium. Barriers for holes were 0.7 eV too high on average, and Al₂O₃'s and HfO₂'s on silicon 0.9 to 2.3 eV too high. Nine of the alloy channels weren't compared, SiGe among them. The channel's gap, which the barrier for electrons subtracts, is unchecked, as are the density, the permittivity and the bonds.", "properties": {}}, "caveats": ["The potential feels no long-range field, and it sets where the ions near the interface end up, and so the interface's dipole. Melting eight pairs again in r²SCAN moved their mean barriers by up to 0.7 eV, and the standard errors leave that out.", "A stack has a gap if r²SCAN gives it over 0.3 eV at its one k-point. The others are averaged in, and the mean is unsound if they are the majority.", "By our own rule, a cell is partly crystallised if its cations' strongest Bragg peak is over half a perfect crystal's. Glassy ones have 0.15 to 0.4 of it, and some lie between.", "The hybrid's gaps of these glasses can miss those of real films by about 2 eV either way. Silica's is 9.9 eV against a measured 8.9 (Afanas'ev and Stesmans, 2000)."], "this_stack": {"electron_barrier_ev": 0.306, "hole_barrier_ev": 2.944, "r2scan_gap_at_one_k_point_ev": 0.376}, "mean_of_all_stacks": {"electron_barrier_ev": 0.608, "hole_barrier_ev": 2.64, "percent_with_a_gap": 100.0}, "partly_crystallised": false, "strongest_bragg_peak_of_the_cations": 0.2, "mean_atom_of_the_channel_faces": {"bonds_to_insulator_anions": 1.938, "bonds_to_insulator_cations": 0.062, "bonds_along_the_face": 0.0, "share_with_under_four_bonds": 0.062}, "largest_force_left_ev_angstrom": 0.086, "quench_ps": 14.4, "structure_from_learned_potential": {"lattice_angstrom": [[12.272, 0.0, 0.0], [0.0, 12.272, 0.0], [0.0, 0.0, 32.612]], "sites_fractional": [["Ga", 0.0444, 0.0235, 0.4667], ["Ga", 0.2673, 0.1727, 0.4765], ["Ga", 0.002, 0.4806, 0.4589], ["Ga", 0.2986, 0.7514, 0.4798], ["Ga", 0.4797, 0.9534, 0.4742], ["Ga", 0.7819, 0.2202, 0.4747], ["Ga", 0.5154, 0.5137, 0.4701], ["Ga", 0.7248, 0.6817, 0.4759], ["Sb", 0.1503, 0.3549, 0.427], ["Sb", 0.3863, 0.0954, 0.4187], ["Sb", 0.1399, 0.8592, 0.4285], ["Sb", 0.3807, 0.6227, 0.4222], ["Sb", 0.6278, 0.356, 0.4293], ["Sb", 0.8955, 0.1222, 0.4184], ["Sb", 0.6397, 0.8602, 0.4312], ["Sb", 0.8684, 0.6125, 0.4197], ["Ga", 0.0102, 0.2595, 0.3755], ["Ga", 0.2427, 0.9876, 0.3759], ["Ga", 0.0024, 0.7525, 0.3785], ["Ga", 0.2485, 0.4987, 0.3775], ["Ga", 0.4993, 0.2488, 0.3781], ["Ga", 0.7499, 0.9966, 0.379], ["Ga", 0.5067, 0.7542, 0.3784], ["Ga", 0.7377, 0.4847, 0.3767], ["Sb", 0.125, 0.125, 0.3293], ["Sb", 0.375, 0.375, 0.3293], ["Sb", 0.125, 0.625, 0.3293], ["Sb", 0.375, 0.875, 0.3293], ["Sb", 0.625, 0.125, 0.3293], ["Sb", 0.875, 0.375, 0.3293], ["Sb", 0.625, 0.625, 0.3293], ["Sb", 0.875, 0.875, 0.3293], ["Ga", 0.0, 0.0, 0.2822], ["Ga", 0.25, 0.25, 0.2822], ["Ga", 0.0, 0.5, 0.2822], ["Ga", 0.25, 0.75, 0.2822], ["Ga", 0.5, 0.0, 0.2822], ["Ga", 0.75, 0.25, 0.2822], ["Ga", 0.5, 0.5, 0.2822], ["Ga", 0.75, 0.75, 0.2822], ["Sb", 0.125, 0.375, 0.2352], ["Sb", 0.375, 0.125, 0.2352], ["Sb", 0.125, 0.875, 0.2352], ["Sb", 0.375, 0.625, 0.2352], ["Sb", 0.625, 0.375, 0.2352], ["Sb", 0.875, 0.125, 0.2352], ["Sb", 0.625, 0.875, 0.2352], ["Sb", 0.875, 0.625, 0.2352], ["Ga", 0.0, 0.25, 0.1882], ["Ga", 0.25, 0.0, 0.1882], ["Ga", 0.0, 0.75, 0.1882], ["Ga", 0.25, 0.5, 0.1882], ["Ga", 0.5, 0.25, 0.1882], ["Ga", 0.75, 0.0, 0.1882], ["Ga", 0.5, 0.75, 0.1882], ["Ga", 0.75, 0.5, 0.1882], ["Sb", 0.125, 0.125, 0.1411], ["Sb", 0.375, 0.375, 0.1411], ["Sb", 0.125, 0.625, 0.1411], ["Sb", 0.375, 0.875, 0.1411], ["Sb", 0.625, 0.125, 0.1411], ["Sb", 0.875, 0.375, 0.1411], ["Sb", 0.625, 0.625, 0.1411], ["Sb", 0.875, 0.875, 0.1411], ["Ga", 0.9891, 0.0072, 0.094], ["Ga", 0.2409, 0.2582, 0.0945], ["Ga", 0.9917, 0.5028, 0.0904], ["Ga", 0.2511, 0.7502, 0.0948], ["Ga", 0.4978, 0.0042, 0.0956], ["Ga", 0.7558, 0.2505, 0.0925], ["Ga", 0.4973, 0.5041, 0.0953], ["Ga", 0.7467, 0.7582, 0.0918], ["Sb", 0.1141, 0.3672, 0.0427], ["Sb", 0.3681, 0.1301, 0.053], ["Sb", 0.1274, 0.8883, 0.0529], ["Sb", 0.3806, 0.6324, 0.048], ["Sb", 0.621, 0.3789, 0.0497], ["Sb", 0.8733, 0.1273, 0.0411], ["Sb", 0.6236, 0.8987, 0.0442], ["Sb", 0.8649, 0.635, 0.0418], ["Ga", 0.0427, 0.202, 0.9907], ["Ga", 0.2469, 0.0125, 0.0031], ["Ga", 0.0352, 0.7413, 0.0072], ["Ga", 0.2373, 0.5103, 0.0047], ["Ga", 0.4904, 0.2524, 0.0069], ["Ga", 0.6885, 0.0673, 0.9934], ["Ga", 0.4577, 0.8104, 0.0048], ["Ga", 0.7027, 0.5258, 0.9995], ["Ti", 0.9307, 0.197, 0.6123], ["N", 0.1711, 0.1244, 0.9705], ["Ta", 0.7826, 0.6479, 0.8745], ["O", 0.2477, 0.7618, 0.7358], ["Ti", 0.1949, 0.7512, 0.8435], ["N", 0.8259, 0.5343, 0.6826], ["O", 0.0795, 0.7288, 0.8071], ["N", 0.91, 0.1374, 0.7485], ["Ta", 0.3553, 0.3544, 0.5443], ["O", 0.8879, 0.9336, 0.7069], ["N", 0.1541, 0.1078, 0.8755], ["O", 0.7765, 0.4627, 0.7545], ["O", 0.4308, 0.5327, 0.9059], ["O", 0.266, 0.6715, 0.5269], ["O", 0.4009, 0.4989, 0.7558], ["N", 0.7434, 0.2359, 0.7919], ["N", 0.054, 0.2731, 0.6037], ["O", 0.7973, 0.8951, 0.5651], ["O", 0.5413, 0.3692, 0.9163], ["O", 0.389, 0.9309, 0.7331], ["Ti", 0.8695, 0.3959, 0.9285], ["Ti", 0.3085, 0.614, 0.7641], ["Ti", 0.2745, 0.7224, 0.6777], ["N", 0.7702, 0.7843, 0.6574], ["Ti", 0.3856, 0.8716, 0.9217], ["O", 0.8733, 0.7155, 0.9114], ["O", 0.5665, 0.8999, 0.685], ["Ta", 0.0398, 0.9703, 0.6754], ["O", 0.5674, 0.8599, 0.8178], ["O", 0.3754, 0.9362, 0.6294], ["O", 0.1241, 0.4561, 0.8479], ["O", 0.9284, 0.6671, 0.7305], ["O", 0.3973, 0.226, 0.9159], ["O", 0.9943, 0.0442, 0.8093], ["O", 0.9544, 0.9492, 0.5022], ["O", 0.673, 0.4169, 0.6567], ["O", 0.1974, 0.3083, 0.5511], ["O", 0.132, 0.4485, 0.6523], ["O", 0.8108, 0.3407, 0.5081], ["Ti", 0.4973, 0.1566, 0.5458], ["Ti", 0.8661, 0.0097, 0.5377], ["Ti", 0.0153, 0.7656, 0.9046], ["O", 0.423, 0.4579, 0.5118], ["O", 0.1694, 0.8723, 0.5821], ["O", 0.4188, 0.7407, 0.6791], ["Ta", 0.1137, 0.1658, 0.555], ["O", 0.7804, 0.1061, 0.5122], ["O", 0.1692, 0.0369, 0.6561], ["O", 0.0235, 0.4071, 0.7249], ["O", 0.444, 0.1184, 0.6803], ["O", 0.3774, 0.8659, 0.4959], ["Ti", 0.0878, 0.4233, 0.7983], ["O", 0.7054, 0.9853, 0.6364], ["N", 0.2265, 0.326, 0.9116], ["Ti", 0.9501, 0.6954, 0.7873], ["Ta", 0.5352, 0.7579, 0.7186], ["O", 0.9994, 0.6715, 0.6482], ["O", 0.8076, 0.505, 0.8904], ["O", 0.0111, 0.4447, 0.9285], ["N", 0.0746, 0.7858, 0.9537], ["Ti", 0.5186, 0.9753, 0.6322], ["N", 0.3022, 0.6645, 0.8206], ["O", 0.1212, 0.2093, 0.715], ["Ti", 0.7099, 0.8333, 0.6016], ["O", 0.1695, 0.8312, 0.6642], ["Ta", 0.2464, 0.9129, 0.7563], ["N", 0.456, 0.7718, 0.8776], ["O", 0.2602, 0.5842, 0.6978], ["O", 0.8856, 0.3169, 0.6698], ["O", 0.8032, 0.4419, 0.9717], ["O", 0.2285, 0.0874, 0.5781], ["O", 0.9672, 0.317, 0.8048], ["O", 0.5884, 0.1807, 0.8765], ["Ti", 0.4228, 0.2351, 0.6389], ["O", 0.2712, 0.3605, 0.7152], ["Ti", 0.3116, 0.6164, 0.5738], ["O", 0.0288, 0.6918, 0.5672], ["O", 0.4489, 0.3097, 0.5861], ["N", 0.5586, 0.1428, 0.973], ["Ti", 0.8741, 0.6826, 0.6751], ["Ta", 0.2071, 0.6851, 0.941], ["O", 0.7114, 0.0665, 0.7137], ["O", 0.6148, 0.2437, 0.536], ["Ti", 0.8977, 0.193, 0.8047], ["O", 0.5974, 0.5911, 0.9663], ["N", 0.9639, 0.1101, 0.6633], ["O", 0.8861, 0.8405, 0.7841], ["O", 0.9706, 0.5361, 0.7866], ["O", 0.0527, 0.8763, 0.8678], ["O", 0.6344, 0.6733, 0.8886], ["O", 0.565, 0.8795, 0.5964], ["Ti", 0.5929, 0.8424, 0.8722], ["N", 0.6044, 0.6127, 0.4998], ["O", 0.9906, 0.8824, 0.6316], ["O", 0.4979, 0.1142, 0.6043], ["O", 0.1812, 0.3002, 0.7911], ["Ti", 0.7314, 0.858, 0.7985], ["O", 0.6619, 0.4621, 0.5669], ["Ti", 0.6796, 0.494, 0.704], ["Ta", 0.506, 0.6544, 0.9259], ["Ta", 0.9267, 0.5883, 0.5505], ["O", 0.4618, 0.3439, 0.6734], ["O", 0.3627, 0.7036, 0.9501], ["Ta", 0.7313, 0.9225, 0.6868], ["O", 0.9608, 0.0341, 0.9214], ["O", 0.7743, 0.2888, 0.9043], ["O", 0.2552, 0.8176, 0.9018], ["N", 0.4543, 0.7213, 0.7653], ["O", 0.1545, 0.6421, 0.9978], ["N", 0.3727, 0.219, 0.5158], ["Ti", 0.8121, 0.4162, 0.6369], ["Ti", 0.1793, 0.3584, 0.6115], ["O", 0.178, 0.5203, 0.7646], ["O", 0.2737, 0.0808, 0.7564], ["O", 0.6823, 0.6943, 0.5829], ["N", 0.9687, 0.1016, 0.5693], ["Ti", 0.9135, 0.5052, 0.7349], ["O", 0.521, 0.0377, 0.5184], ["Ti", 0.1714, 0.4632, 0.7057], ["N", 0.2485, 0.5163, 0.9448], ["O", 0.8037, 0.2897, 0.5979], ["Ta", 0.0262, 0.0311, 0.8683], ["O", 0.9384, 0.2464, 0.9499], ["O", 0.7516, 0.0014, 0.7977], ["O", 0.7502, 0.0692, 0.9418], ["Ti", 0.6833, 0.3701, 0.7847], ["O", 0.5256, 0.8049, 0.952], ["O", 0.8293, 0.6621, 0.5193], ["Ti", 0.9537, 0.975, 0.7599], ["Ta", 0.9721, 0.2194, 0.7048], ["O", 0.5455, 0.9645, 0.9014], ["Ti", 0.412, 0.784, 0.8165], ["Ta", 0.3742, 0.3936, 0.9283], ["Ti", 0.7214, 0.334, 0.5515], ["O", 0.2733, 0.4701, 0.5821], ["N", 0.1293, 0.129, 0.4971], ["O", 0.676, 0.8258, 0.7439], ["N", 0.1224, 0.6539, 0.8913], ["O", 0.5897, 0.3881, 0.7395], ["O", 0.6321, 0.4075, 0.8343], ["N", 0.0887, 0.948, 0.736], ["O", 0.3572, 0.0336, 0.9176], ["Ti", 0.2408, 0.9724, 0.6136], ["O", 0.6064, 0.6221, 0.7068], ["N", 0.278, 0.8743, 0.8117], ["Ti", 0.6379, 0.3216, 0.8815], ["O", 0.8974, 0.1434, 0.862], ["O", 0.4565, 0.6192, 0.5782], ["O", 0.2318, 0.6786, 0.6196], ["Ti", 0.2369, 0.2316, 0.7495], ["O", 0.4001, 0.2414, 0.7514], ["Ta", 0.2406, 0.1622, 0.9182], ["Ti", 0.1415, 0.4575, 0.9051], ["Ti", 0.5966, 0.5967, 0.5571], ["O", 0.8753, 0.5081, 0.5957], ["Ti", 0.4327, 0.3725, 0.7275], ["Ti", 0.4251, 0.0809, 0.7338], ["Ti", 0.8573, 0.1451, 0.9186], ["Ta", 0.0918, 0.7677, 0.6136], ["O", 0.2794, 0.2634, 0.634], ["O", 0.0028, 0.4995, 0.515], ["O", 0.8292, 0.6563, 0.8201], ["O", 0.5421, 0.085, 0.7679], ["O", 0.7431, 0.8224, 0.8549], ["O", 0.3978, 0.3621, 0.9829], ["Ta", 0.5083, 0.1109, 0.9185], ["O", 0.3474, 0.9035, 0.9813], ["Ti", 0.6873, 0.106, 0.7648]]}, "structure_after_r2scan": {"lattice_angstrom": [[12.272, 0.0, 0.0], [0.0, 12.272, 0.0], [0.0, 0.0, 32.612]], "sites_fractional": [["Ga", 0.0419, 0.0258, 0.4651], ["Ga", 0.2651, 0.182, 0.4746], ["Ga", 0.0026, 0.4786, 0.4589], ["Ga", 0.2967, 0.7528, 0.478], ["Ga", 0.4789, 0.9541, 0.472], ["Ga", 0.7756, 0.2247, 0.4723], ["Ga", 0.5171, 0.5119, 0.4688], ["Ga", 0.7267, 0.6818, 0.4742], ["Sb", 0.153, 0.3569, 0.4268], ["Sb", 0.3844, 0.0952, 0.4185], ["Sb", 0.1386, 0.8599, 0.4289], ["Sb", 0.3834, 0.6228, 0.4219], ["Sb", 0.6249, 0.3529, 0.4288], ["Sb", 0.8951, 0.1246, 0.4179], ["Sb", 0.6407, 0.8604, 0.4311], ["Sb", 0.8694, 0.6086, 0.4193], ["Ga", 0.0113, 0.2604, 0.375], ["Ga", 0.2417, 0.987, 0.3754], ["Ga", 0.0025, 0.7523, 0.3783], ["Ga", 0.2506, 0.5007, 0.3768], ["Ga", 0.4969, 0.2462, 0.3772], ["Ga", 0.7507, 0.997, 0.3787], ["Ga", 0.5078, 0.7553, 0.3779], ["Ga", 0.7368, 0.482, 0.3762], ["Sb", 0.125, 0.125, 0.3293], ["Sb", 0.375, 0.375, 0.3293], ["Sb", 0.125, 0.625, 0.3293], ["Sb", 0.375, 0.875, 0.3293], ["Sb", 0.625, 0.125, 0.3293], ["Sb", 0.875, 0.375, 0.3293], ["Sb", 0.625, 0.625, 0.3293], ["Sb", 0.875, 0.875, 0.3293], ["Ga", 0.0, 0.0, 0.2822], ["Ga", 0.25, 0.25, 0.2822], ["Ga", 0.0, 0.5, 0.2822], ["Ga", 0.25, 0.75, 0.2822], ["Ga", 0.5, 0.0, 0.2822], ["Ga", 0.75, 0.25, 0.2822], ["Ga", 0.5, 0.5, 0.2822], ["Ga", 0.75, 0.75, 0.2822], ["Sb", 0.125, 0.375, 0.2352], ["Sb", 0.375, 0.125, 0.2352], ["Sb", 0.125, 0.875, 0.2352], ["Sb", 0.375, 0.625, 0.2352], ["Sb", 0.625, 0.375, 0.2352], ["Sb", 0.875, 0.125, 0.2352], ["Sb", 0.625, 0.875, 0.2352], ["Sb", 0.875, 0.625, 0.2352], ["Ga", 0.0, 0.25, 0.1882], ["Ga", 0.25, 0.0, 0.1882], ["Ga", 0.0, 0.75, 0.1882], ["Ga", 0.25, 0.5, 0.1882], ["Ga", 0.5, 0.25, 0.1882], ["Ga", 0.75, 0.0, 0.1882], ["Ga", 0.5, 0.75, 0.1882], ["Ga", 0.75, 0.5, 0.1882], ["Sb", 0.125, 0.125, 0.1411], ["Sb", 0.375, 0.375, 0.1411], ["Sb", 0.125, 0.625, 0.1411], ["Sb", 0.375, 0.875, 0.1411], ["Sb", 0.625, 0.125, 0.1411], ["Sb", 0.875, 0.375, 0.1411], ["Sb", 0.625, 0.625, 0.1411], ["Sb", 0.875, 0.875, 0.1411], ["Ga", 0.9879, 0.0073, 0.0942], ["Ga", 0.2403, 0.2587, 0.0943], ["Ga", 0.9908, 0.5024, 0.0899], ["Ga", 0.2506, 0.7499, 0.095], ["Ga", 0.4971, 0.0054, 0.0955], ["Ga", 0.755, 0.252, 0.0925], ["Ga", 0.4951, 0.5056, 0.0951], ["Ga", 0.7475, 0.7586, 0.0918], ["Sb", 0.1136, 0.3664, 0.0411], ["Sb", 0.3658, 0.1288, 0.0518], ["Sb", 0.1262, 0.8872, 0.0525], ["Sb", 0.3763, 0.6316, 0.0458], ["Sb", 0.6189, 0.3795, 0.0495], ["Sb", 0.8701, 0.1259, 0.0402], ["Sb", 0.622, 0.8991, 0.0433], ["Sb", 0.8641, 0.6365, 0.0404], ["Ga", 0.0381, 0.1993, 0.9907], ["Ga", 0.2439, 0.0098, 0.0022], ["Ga", 0.0343, 0.7432, 0.0059], ["Ga", 0.2315, 0.5136, 0.0024], ["Ga", 0.491, 0.2511, 0.0069], ["Ga", 0.687, 0.0649, 0.9922], ["Ga", 0.4568, 0.808, 0.0051], ["Ga", 0.7017, 0.5271, 0.0002], ["Ti", 0.9305, 0.1999, 0.6105], ["N", 0.1655, 0.1207, 0.9692], ["Ta", 0.784, 0.6501, 0.8767], ["O", 0.2455, 0.7658, 0.7362], ["Ti", 0.186, 0.762, 0.8426], ["N", 0.8221, 0.5358, 0.6816], ["O", 0.0772, 0.737, 0.8032], ["N", 0.9061, 0.137, 0.7467], ["Ta", 0.3564, 0.3584, 0.5443], ["O", 0.8856, 0.9354, 0.7047], ["N", 0.1521, 0.113, 0.8735], ["O", 0.7711, 0.4648, 0.7536], ["O", 0.4319, 0.5292, 0.9051], ["O", 0.265, 0.6746, 0.5263], ["O", 0.3961, 0.5054, 0.7532], ["N", 0.74, 0.2379, 0.7897], ["N", 0.0531, 0.2768, 0.6019], ["O", 0.791, 0.9044, 0.565], ["O", 0.5395, 0.3642, 0.9154], ["O", 0.3818, 0.9376, 0.7309], ["Ti", 0.867, 0.3941, 0.9292], ["Ti", 0.3024, 0.6195, 0.7636], ["Ti", 0.2681, 0.7262, 0.6778], ["N", 0.7661, 0.7876, 0.6557], ["Ti", 0.3852, 0.8704, 0.9221], ["O", 0.8704, 0.7243, 0.913], ["O", 0.5605, 0.8973, 0.6839], ["Ta", 0.0354, 0.9683, 0.6739], ["O", 0.5654, 0.8628, 0.8167], ["O", 0.3708, 0.9366, 0.6302], ["O", 0.1183, 0.4615, 0.849], ["O", 0.9205, 0.6699, 0.7298], ["O", 0.3943, 0.2242, 0.9138], ["O", 0.9921, 0.0472, 0.807], ["O", 0.9509, 0.9534, 0.5013], ["O", 0.6702, 0.4168, 0.6559], ["O", 0.196, 0.3125, 0.5495], ["O", 0.1314, 0.4504, 0.6511], ["O", 0.8064, 0.3451, 0.5063], ["Ti", 0.4949, 0.157, 0.5445], ["Ti", 0.864, 0.0151, 0.5367], ["Ti", 0.0099, 0.7835, 0.9053], ["O", 0.4221, 0.4577, 0.51], ["O", 0.1684, 0.8769, 0.5827], ["O", 0.4141, 0.7394, 0.6793], ["Ta", 0.1137, 0.1707, 0.5523], ["O", 0.7805, 0.1119, 0.5109], ["O", 0.1646, 0.0344, 0.6535], ["O", 0.0185, 0.4151, 0.7229], ["O", 0.4406, 0.1243, 0.6799], ["O", 0.3757, 0.8676, 0.4934], ["Ti", 0.0843, 0.4291, 0.799], ["O", 0.6935, 0.9865, 0.6367], ["N", 0.226, 0.3206, 0.912], ["Ti", 0.946, 0.6986, 0.7869], ["Ta", 0.5316, 0.7573, 0.7176], ["O", 0.9926, 0.6741, 0.6469], ["O", 0.8099, 0.5076, 0.8913], ["O", 0.009, 0.4419, 0.9306], ["N", 0.0791, 0.7972, 0.9531], ["Ti", 0.5153, 0.9763, 0.6312], ["N", 0.2948, 0.6714, 0.8195], ["O", 0.1171, 0.2145, 0.714], ["Ti", 0.7044, 0.8381, 0.6005], ["O", 0.1539, 0.8258, 0.6668], ["Ta", 0.2423, 0.9184, 0.756], ["N", 0.4552, 0.769, 0.876], ["O", 0.2502, 0.5894, 0.6973], ["O", 0.8829, 0.319, 0.6688], ["O", 0.7974, 0.4377, 0.9715], ["O", 0.2314, 0.0926, 0.5741], ["O", 0.9632, 0.3205, 0.8011], ["O", 0.5864, 0.1772, 0.8744], ["Ti", 0.4217, 0.24, 0.6377], ["O", 0.2659, 0.3642, 0.7139], ["Ti", 0.3107, 0.6203, 0.573], ["O", 0.0289, 0.6933, 0.5666], ["O", 0.4516, 0.3146, 0.5858], ["N", 0.5572, 0.1424, 0.9713], ["Ti", 0.8691, 0.6843, 0.6742], ["Ta", 0.2013, 0.688, 0.9373], ["O", 0.707, 0.0672, 0.713], ["O", 0.6126, 0.2457, 0.5345], ["Ti", 0.895, 0.1959, 0.8024], ["O", 0.5951, 0.5892, 0.9657], ["N", 0.9623, 0.1118, 0.6616], ["O", 0.8798, 0.843, 0.7823], ["O", 0.969, 0.5405, 0.7856], ["O", 0.0569, 0.8824, 0.864], ["O", 0.6346, 0.6769, 0.8888], ["O", 0.5581, 0.8814, 0.5945], ["Ti", 0.5894, 0.8419, 0.8711], ["N", 0.6065, 0.6115, 0.4983], ["O", 0.986, 0.8846, 0.6289], ["O", 0.4909, 0.1149, 0.6032], ["O", 0.1782, 0.3065, 0.7909], ["Ti", 0.726, 0.8627, 0.7983], ["O", 0.6603, 0.4644, 0.566], ["Ti", 0.6753, 0.4931, 0.7032], ["Ta", 0.5045, 0.6522, 0.9255], ["Ta", 0.9261, 0.5895, 0.5498], ["O", 0.4565, 0.3516, 0.6723], ["O", 0.3589, 0.7021, 0.9465], ["Ta", 0.7255, 0.9225, 0.6869], ["O", 0.9547, 0.0282, 0.9178], ["O", 0.7733, 0.2885, 0.9026], ["O", 0.2555, 0.8191, 0.8992], ["N", 0.4515, 0.7252, 0.7651], ["O", 0.1465, 0.6411, 0.9933], ["N", 0.3714, 0.222, 0.5155], ["Ti", 0.8092, 0.4184, 0.6357], ["Ti", 0.1784, 0.3618, 0.6102], ["O", 0.1756, 0.5221, 0.7646], ["O", 0.2679, 0.0856, 0.7555], ["O", 0.6817, 0.6996, 0.5803], ["N", 0.9692, 0.1062, 0.5676], ["Ti", 0.9073, 0.5092, 0.7345], ["O", 0.5186, 0.0405, 0.5162], ["Ti", 0.1647, 0.4664, 0.7051], ["N", 0.2434, 0.5162, 0.9416], ["O", 0.8035, 0.2926, 0.5966], ["Ta", 0.0245, 0.0363, 0.8658], ["O", 0.9353, 0.2424, 0.9484], ["O", 0.7482, 0.0057, 0.797], ["O", 0.7456, 0.069, 0.9396], ["Ti", 0.6786, 0.3719, 0.7842], ["O", 0.522, 0.8029, 0.9517], ["O", 0.8295, 0.6624, 0.5183], ["Ti", 0.9492, 0.9763, 0.7588], ["Ta", 0.9679, 0.2202, 0.7032], ["O", 0.5372, 0.9619, 0.9008], ["Ti", 0.4065, 0.7854, 0.8164], ["Ta", 0.3753, 0.3901, 0.9276], ["Ti", 0.7192, 0.3359, 0.55], ["O", 0.2731, 0.4729, 0.581], ["N", 0.1264, 0.1334, 0.4951], ["O", 0.6726, 0.829, 0.7421], ["N", 0.1099, 0.6713, 0.8888], ["O", 0.5853, 0.3888, 0.739], ["O", 0.6297, 0.4063, 0.8342], ["N", 0.0842, 0.9494, 0.7346], ["O", 0.3536, 0.0337, 0.9178], ["Ti", 0.2421, 0.9817, 0.6107], ["O", 0.6023, 0.6216, 0.7056], ["N", 0.2768, 0.8815, 0.8112], ["Ti", 0.6363, 0.3168, 0.8806], ["O", 0.8971, 0.1481, 0.86], ["O", 0.4553, 0.621, 0.5759], ["O", 0.231, 0.6848, 0.6189], ["Ti", 0.2316, 0.237, 0.7493], ["O", 0.3938, 0.2465, 0.7506], ["Ta", 0.2385, 0.1572, 0.918], ["Ti", 0.1396, 0.4459, 0.9063], ["Ti", 0.5969, 0.5997, 0.5553], ["O", 0.8718, 0.5101, 0.595], ["Ti", 0.427, 0.3776, 0.7263], ["Ti", 0.4189, 0.0866, 0.7329], ["Ti", 0.8542, 0.1439, 0.9171], ["Ta", 0.0893, 0.7699, 0.6127], ["O", 0.2784, 0.2647, 0.6322], ["O", 0.0023, 0.5, 0.5148], ["O", 0.832, 0.6589, 0.8223], ["O", 0.5361, 0.09, 0.7672], ["O", 0.7409, 0.8267, 0.8534], ["O", 0.3973, 0.3614, 0.9817], ["Ta", 0.5055, 0.1104, 0.9175], ["O", 0.3458, 0.9003, 0.98], ["Ti", 0.6811, 0.1079, 0.764]]}, "definitions": "The barrier for holes is the channel's valence edge less the insulator's, and that for electrons is the insulator's conduction edge less the channel's. By our own rule, the glass's valence edge passes over one filled level for every 20 anions, which in oxides usually puts it 0.2 to 0.7 eV under the highest, and with nitrogen can put it further. Its conduction edge passes over up to as many empty levels that are spread over fewer than ten atoms.", "run_times": ["r²SCAN and HSE06 on the channel's crystal in our DFT code (8 atoms): 64 s on 16 vCPUs (AMD EPYC).", "melt, quench and vibrations of the glass with PET-MAD, 6 runs (109 atoms): 1,966 to 2,389 s each on 4 vCPUs (AMD EPYC).", "r²SCAN relaxation of the glass in our DFT code, 6 runs (109 atoms): 270 to 823 s each on 16 vCPUs (AMD EPYC).", "levels of the glass in our DFT code, once with HSE06 and twice with dielectric-dependent PBE0, 6 runs (109 atoms): 324 to 640 s each on 16 vCPUs (AMD EPYC, Intel Xeon).", "melt and quench of the insulator on the channel with PET-MAD, 10 runs (256 atoms): 622 to 1,309 s each on 16 vCPUs (AMD EPYC, Intel Xeon).", "r²SCAN relaxation of the stack in our DFT code, 10 runs (256 atoms): 350 to 679 s each on 16 vCPUs (AMD EPYC, Intel Xeon)."]}